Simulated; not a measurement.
{"formula": "SiSe2", "space_group": "I4/mcm", "property": "refractive index and optical absorption", "method": {"name": "r²SCAN+rVV10 by independent particles, moved to HSE06's gap, without excitons, local fields, phonons or spin–orbit coupling", "program": "dft", "known_error": "In our tests on 54 crystals with direct gaps over 1.2 eV, it missed the refractive index measured below the gap by 3% on average, while Abbe numbers were about a quarter too high, and absorption near the edge was often only half the measured."}, "notes": ["Local fields would lower the index and the absorption most for light polarised perpendicular to its chains.", "The onsets share the error of HSE06's gap. In our tests on 150 semiconductors to which it gave 1 to 4 eV, HSE06 missed the measured gap by 0.3 eV on average, and was up to about 1 eV too narrow in ionic ones.", "Coordinates of k are in the reciprocal axes of the conventional cell.", "The remaining notes are on the crystal's structure and ground state.", "The gap in r²SCAN+rVV10 is typically 20 to 30% too narrow, by our tests."], "caution": "The crystal's structure or ground state is in some doubt; see the notes after the results.", "structure": {"cell": {"a": 7.822, "c": 5.91}, "sites": [["Si", "4b", 0, 0.5, 0.25], ["Se", "8h", 0.1573, 0.6573, 0]], "relaxed_in": "r²SCAN+rVV10", "starting_structure": "a calculated one from the Materials Project"}, "values": {"refractive_index_at_long_wavelengths": 2.22, "electronic_permittivity": 4.94, "refractive_index_at_589_nm": 2.32, "refractive_index_at_589_nm_by_polarisation": {"across c": 2.2, "along c": 2.54}, "birefringence_at_long_wavelengths": 0.301, "birefringence_at_589_nm": 0.342, "abbe_number": null, "onset_of_direct_absorption_at_1_per_μm_eV": 3.72, "onset_above_band_gap_eV": 1.21, "onset_of_direct_absorption_at_10_per_μm_eV": 4.03, "direct_absorption_at_589_nm_per_μm": 0, "efficiency_of_an_ideal_solar_cell_0.5_μm_thick_by_direct_absorption_percent": 0.7}, "ground_state": {"method": "r²SCAN+rVV10", "program": "dft", "energy_above_hull_meV_per_atom": 30, "magnetic_order": "none"}, "notes_on_the_results": {"notes": ["Every transition is moved up by 0.60 eV, which makes the least direct gap 2.51 eV, as in HSE06. That is also its band gap.", "The transition across r²SCAN+rVV10's least direct gap, at the zone-boundary point k = (1, 0, 0), is forbidden or nearly so: its Kane energy 2|p|²/m is under 0.01 eV. The first transition at that point whose mean Kane energy is 1 eV or more lies 2.60 eV higher.", "Direct absorption that is under 1 per μm, but can still matter in a thick piece, begins at the least direct gap of 2.51 eV.", "Some polarisation reaches 1 per μm at 3.70 eV, and at 3.81 eV all of them do, a spread of 0.11 eV. By axis, it is first reached at 3.70 eV across c and 3.81 eV along c.", "Up to 10 eV, the mean ε₂, smoothed, has peaks of 10 at 5.8 eV, 9.6 at 7.1 eV and 6.5 at 9.0 eV.", "The mean index rises by 0.0788 from 656 to 486 nm, for an Abbe number of 16.8, which doesn't count, since the crystal absorbs at or near those wavelengths.", "Sunlight (AM1.5G) offers 6.1 mA/cm² above the band gap of 2.51 eV, of which a film 500 nm thick on a mirror, with no reflection at its front, absorbs 0.4. With only the radiative loss of a perfect absorber with that gap, a film's efficiency would be 0.7%.", "The remaining notes are on the crystal's structure and ground state.", "The crystal lies 30 meV per atom above another structure of this formula, one built by analogy with a form of SiS₂, in space group P2_1/c, whose strongest bonds, judged by their lengths, form layers."]}, "run_times": {"this_property": ["HSE06 single point with band energies (6 atoms, 45 k-points, bands at 4 k-points): 12 s on 16 vCPUs (AMD EPYC).", "r²SCAN+rVV10 single point with independent-particle optics, 2 runs (6 atoms, 96 k-points): 14 s (1 k-point for the optics, 12 empty bands) and 84 s (33 empty bands) on 4 vCPUs (AMD EPYC).", "Together these used 9.7 vCPU-minutes."]}}